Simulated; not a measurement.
{"film": "hydrogenated amorphous silicon carbonitride (SiCN:H) with 21% H", "gas": "NH₃", "bond": "Si–C", "reaction": "Si–C + NH₃ → Si–NH₂ + H–C", "method": "Plane-wave PAW DFT in VASP 6.6.1, at Γ, in fixed periodic cells with one molecule and no spin. The learned potential PET-MAD, with D3(BJ), proposed paths from each bond's roomiest sides, chose the bonds that DFT repeats, and chose the optimiser's steps. r²SCAN+rVV10 converged every minimum and saddle on its own forces at 400 eV, and relaxed down both sides of each saddle. Vibrations, and the energies that an outcome or a doubt quotes, are also at those settings. The other energies are single points at those structures, at 600 eV and with harder PAW datasets for most non-metals, in r²SCAN+rVV10, r²SCAN, rev-vdW-DF2 and PBE0-D3(BJ), of which the last three may prefer other structures. The top and the products were also tried as a triplet and with opposed spins, in r²SCAN+rVV10.", "cells": "The film is modelled by 5 periodic cells, with no surface, which were chosen from 12 for a low energy and a wide gap. Each was built from chosen groups, with no dangling bond, by Wooten, Winer and Weaire's bond switching on our own rough springs, at a chosen 2.35 g/cm³, so its chemistry is assumed, and a deposited film has more defects. The learned potential PET-MAD-S 1.6 then relaxed each, with or without a brief anneal, and kept whichever of 60 or more local disturbances lowered it, and r²SCAN+rVV10 relaxed it to zero stress. Relaxing them broke a few bonds in four of the five, so their gaps and their easiest reactions may be those of defects. This record uses 3 of them, with their atoms relaxed again in VASP.", "atoms_in_a_cell": {"Si": 46, "N": 32, "C": 26, "H": 28}, "check_against_measurements": "These reactions missed our check against the literature, which is thin, and covers only H₂O and H₂ at Si–O, Ge–O, Si–Si and Si–N. With zero-point energies, r²SCAN+rVV10's lowest energies of reaction were 0.5 to 1.6 eV under four measured enthalpies, in silica, a sodium silicate and amorphous silicon, with one sign right. That mean error of 1.1 eV, or 530% of their size, misses both our first mark of 35% and the looser 0.3 eV that replaced it. Looking afterwards, we found each measured value between our lowest and typical ones, so these quickly made cells' most strained bonds are probably weaker than those that such measurements see. Only two of three measured orders were right, as H₂ came out harder to free from silicon than from its nitride. Two barriers met their mark of 25% on average, which says little: H₂'s release from silicon was 36% too high, and SiO₂'s typical barrier for H₂O matched a value that a model only extrapolates from the growth of cracks.", "known_errors": "In 14 such reactions of small molecules, all four functionals put the top too low against CCSD(T), by 0.16 to 0.23 eV on average (12 to 18%). So their agreement doesn't bound the error, and a rate may be 10³ to 10⁴ times too high at 25 °C, though tunnelling would raise the true one. Their energies of reaction were 0.03 to 0.05 eV off (4 to 8%). At 26 bonds in films, none of them a sulphide or selenide, our second DFT code agreed in r²SCAN+rVV10 to about 0.01 eV (1 to 2%). So did a 2×2×2 mesh, but for In₂O₃ and silicon's Si–Si, where it was 0.05 to 0.08 eV higher (3 to 13%). The search can miss the molecule's lowest pose near a bond, which leaves a barrier too low. The rest is by the learned potential. In a cell twice as wide, tops moved by 0.05 eV on average (3%) and products by 0.08 eV (13%), mostly down. The choice of random bonds leaves a typical value unsure by about 0.2 eV (11% of a top, and 27% of an energy of reaction), and a lowest value depends on these cells' few most strained bonds. In eight cases of silicon's compounds with no metal, a search with twice the effort moved no lowest or median top or energy of reaction by over 0.07 eV (7% of their mean size).", "definitions": "The molecule H–Y splits across one of the film's bonds M–X, to give M–Y and X–H. Here M is Si, X is C, and Y is the molecule's N. Energies over the free gas include the strain of making room in a cell of fixed volume, which a surface would spare, and which can outweigh the bonds' own energies in a dense film or for a large molecule. The molecule reacts alone, inside the film. A second molecule, a surface, a charge or a radical can lower the barrier greatly. Other reactions, as where H goes to an atom that isn't bonded to M, weren't searched, and may be easier or end lower. These products too may lie lower once they have moved further apart. The top is the path's highest saddle, and the barrier counts from the lowest minimum found before it, which is usually the intact molecule near the bond or bound to M. Its way through the film to that minimum isn't included, and may be the slower step. The potential also proposed other forms of the molecule and of the products near the path's two ends, and the ways between those and the path weren't followed. The energy of reaction is that of the products' lowest form found. Where the film relaxed lower once the gas was taken away, energies count from that. Rates are for one bond, by harmonic transition-state theory, with no tunnelling or back reaction. Only the molecule, M, X and X's own H vibrate, none more softly than 60 cm⁻¹. A prefactor goes with the barrier as given, and so holds the zero-point term. The rate at 1 bar is the rate once there times the chance that a molecule is there, in equilibrium with an ideal gas, and free energies have each gas at 1 bar. The film needn't last at these temperatures.", "search": "The cells have 264 such bonds. The potential searched 24 at random, and 24 more whose tops or products were their cell's lowest in a quicker look at the rest. At the random ones it found a saddle at 11, other bonds reacting too or instead at 7, products that didn't last at 4 and no path at 2. Those counts aren't DFT's. At each bond with a barrier the potential then tried eight more poses of the intact molecule, and any in which the film had moved far or settled was passed over. DFT relaxed the lowest if it looked likely to add at least 0.08 eV and a tenth to the barrier, beyond any lasting change of the film at the path's start. ", "summary_eV": {"the lowest top over the free gas": {"r²SCAN+rVV10": 0.27, "r²SCAN": 0.55, "rev-vdW-DF2": 0.42, "PBE0-D3(BJ)": 0.19}, "the barrier at the bond with the lowest top": {"r²SCAN+rVV10": 0.68, "r²SCAN": 0.7, "rev-vdW-DF2": 0.75, "PBE0-D3(BJ)": 0.62}, "the lowest energy of reaction": {"r²SCAN+rVV10": -1.09, "r²SCAN": -0.8, "rev-vdW-DF2": -0.93, "PBE0-D3(BJ)": -1.18}, "a typical top over the free gas": {"r²SCAN+rVV10": 1.96, "r²SCAN": 2.23, "rev-vdW-DF2": 2.07, "PBE0-D3(BJ)": 1.82, "note": "It's over 3 bonds. The potential found a path of this reaction's own at only 11 of 24 random bonds. A doubt at one of them: The path's stretches weren't all joined by saddles' own descents, so it may have a further hump."}, "a typical barrier": {"r²SCAN+rVV10": 1.79, "r²SCAN": 1.8, "rev-vdW-DF2": 1.86, "PBE0-D3(BJ)": 1.71, "note": "It's over 3 bonds. The potential found a path of this reaction's own at only 11 of 24 random bonds. A doubt at one of them: The path's stretches weren't all joined by saddles' own descents, so it may have a further hump."}, "a typical energy of reaction": {"r²SCAN+rVV10": 0.43, "r²SCAN": 0.69, "rev-vdW-DF2": 0.65, "PBE0-D3(BJ)": 0.26, "note": "It's over 3 bonds. The potential found a path of this reaction's own at only 11 of 24 random bonds."}}, "methods_agree_on": {"the sign of the lowest energy of reaction": true, "the sign of a typical energy of reaction": true, "the order of the bonds' tops": true, "the order of their energies of reaction": true}, "bonds": [{"cell": 1, "atoms_M_and_X": [13, 97], "chosen_for": "a low top", "outcome": "The path has one saddle.", "over_the_free_gas_and_the_bare_film_eV": {"before the top": {"r²SCAN+rVV10": -0.51, "r²SCAN": -0.19, "rev-vdW-DF2": -0.42, "PBE0-D3(BJ)": -0.58}, "top": {"r²SCAN+rVV10": 0.57, "r²SCAN": 0.87, "rev-vdW-DF2": 0.69, "PBE0-D3(BJ)": 0.39}, "products": {"r²SCAN+rVV10": -0.48, "r²SCAN": -0.2, "rev-vdW-DF2": -0.23, "PBE0-D3(BJ)": -0.6}}, "barrier_eV": {"r²SCAN+rVV10": 1.08, "r²SCAN": 1.06, "rev-vdW-DF2": 1.11, "PBE0-D3(BJ)": 0.97}, "r²SCAN+rVV10": {"zero-point_energies_to_add_eV": {"before the top": 0.16, "top": 0.12, "products": 0.11}, "top's_imaginary_wavenumber_with_the_rest_of_the_film_held_per_cm": 227, "bare_film": {"M's_neighbours_Å": "H 1.45, N 1.71, C 1.92, C 1.92", "X's_neighbours_Å": "H 1.10, Si 1.85, Si 1.92, Si 1.92", "angles_at_X_from_M_degrees": [97, 112, 133], "distances_Å": {"M–X": 1.92}, "Bader_charges": {"M": 2.8, "X": -2.11}, "gap_at_Γ_eV": {"r²SCAN+rVV10": 3.15, "PBE0-D3(BJ)": 4.64}}, "before the top": {"distances_Å": {"M–X": 1.95, "M–Y": 2.0, "Y–H": 1.03, "X–H": 2.9}, "Bader_charges": {"M": 2.88, "X": -2.08, "Y": -1.36, "H": 0.45}, "Y's_neighbours_Å": "H 1.02, H 1.02, H 1.03, Si 2.00", "gap_at_Γ_eV": {"r²SCAN+rVV10": 3.11, "PBE0-D3(BJ)": 4.6}}, "top": {"distances_Å": {"M–X": 2.83, "M–Y": 1.85, "Y–H": 1.04, "X–H": 1.96}, "Bader_charges": {"M": 2.9, "X": -1.97, "Y": -1.49, "H": 0.49}, "gap_at_Γ_eV": {"r²SCAN+rVV10": 2.74, "PBE0-D3(BJ)": 4.17}}, "products": {"distances_Å": {"M–X": 3.31, "M–Y": 1.71, "Y–H": 2.18, "X–H": 1.09}, "Bader_charges": {"M": 2.93, "X": -1.48, "Y": -1.64, "H": 0.08}, "Y's_neighbours_Å": "H 1.01, H 1.02, Si 1.71", "gap_at_Γ_eV": {"r²SCAN+rVV10": 2.95, "PBE0-D3(BJ)": 4.44}}, "atoms_about_M_at_the_top_Å": "Si(M) 0.00 0.00 0.00; H -0.91 -0.68 0.87; N -0.72 -0.11 -1.51; N(Y) 0.12 1.84 0.03; C 1.66 -0.80 0.20; H(H) -0.82 2.09 0.41; H -1.51 0.52 -1.68; H -1.22 -2.09 -0.22; H 0.32 2.26 -0.89; H 0.79 2.25 0.69; C(X) -1.51 1.25 2.04; Si 1.46 -1.93 1.73; Si -0.67 0.15 3.11; N 2.90 1.78 0.19; H -1.19 2.21 2.47; H -2.77 2.56 -1.15; N -3.88 0.41 0.61; Si -3.24 1.29 2.00; C 0.32 1.35 4.10; H -0.40 2.11 4.40; C -3.54 3.24 2.13", "rates": {"25 °C": {"log10_prefactor_per_s": 13.2, "log10_rate_once_there_per_s": -5.0, "log10_rate_at_1_bar_per_s": -6.8, "its_range_over_the_methods": [-11.8, -3.9], "free_energy_of_reaction_eV": 0.09}, "400 °C": {"log10_prefactor_per_s": 13.1, "log10_rate_once_there_per_s": 5.0, "log10_rate_at_1_bar_per_s": -0.5, "its_range_over_the_methods": [-2.8, 0.8], "free_energy_of_reaction_eV": 0.69}, "900 °C": {"log10_prefactor_per_s": 13.0, "log10_rate_once_there_per_s": 8.4, "log10_rate_at_1_bar_per_s": 1.7, "its_range_over_the_methods": [0.5, 2.5], "free_energy_of_reaction_eV": 1.45}}}}, {"cell": 2, "atoms_M_and_X": [1, 80], "chosen_for": "a low top", "outcome": "The path has 2 saddles. The barrier counts from another minimum of the molecule's, which lies 0.56 eV under the path's start. That minimum was found close by in another search, which may not be among these runs. With the rest of the film held, the reacting atoms have no unstable vibration at the top, so their softest stands in for it, and any rate is rougher.", "over_the_free_gas_and_the_bare_film_eV": {"before the top": {"r²SCAN+rVV10": -0.41, "r²SCAN": -0.15, "rev-vdW-DF2": -0.34, "PBE0-D3(BJ)": -0.44}, "top": {"r²SCAN+rVV10": 0.27, "r²SCAN": 0.55, "rev-vdW-DF2": 0.42, "PBE0-D3(BJ)": 0.19}, "products": {"r²SCAN+rVV10": -0.69, "r²SCAN": -0.43, "rev-vdW-DF2": -0.56, "PBE0-D3(BJ)": -0.75}}, "barrier_eV": {"r²SCAN+rVV10": 0.68, "r²SCAN": 0.7, "rev-vdW-DF2": 0.75, "PBE0-D3(BJ)": 0.62}, "r²SCAN+rVV10": {"zero-point_energies_to_add_eV": {"before the top": 0.07, "top": 0.13, "products": 0.08}, "each_step's_start,_saddle_and_end_over_the_path's_start,_at_the_search's_settings,_eV": [[0.0, 0.13, -0.41], [-0.41, -0.13, -0.85]], "bare_film": {"M's_neighbours_Å": "H 1.49, C 1.82, C 1.88, C 1.96", "X's_neighbours_Å": "Si 1.87, Si 1.90, Si 1.90, Si 1.96", "angles_at_X_from_M_degrees": [87, 99, 117], "distances_Å": {"M–X": 1.96}, "Bader_charges": {"M": 2.72, "X": -2.71}, "gap_at_Γ_eV": {"r²SCAN+rVV10": 3.06, "PBE0-D3(BJ)": 4.65}}, "before the top": {"distances_Å": {"M–X": 1.95, "M–Y": 3.76, "Y–H": 1.02, "X–H": 6.02}, "Bader_charges": {"M": 2.73, "X": -2.71, "Y": -1.21, "H": 0.4}, "Y's_neighbours_Å": "H 1.02, H 1.02, H 1.02", "gap_at_Γ_eV": {"r²SCAN+rVV10": 3.08, "PBE0-D3(BJ)": 4.65}}, "top": {"distances_Å": {"M–X": 2.43, "M–Y": 1.91, "Y–H": 1.03, "X–H": 3.03}, "Bader_charges": {"M": 2.72, "X": -2.56, "Y": -1.44, "H": 0.47}, "other_bonds_changed": {"parted": {"Si–N": 1}}, "gap_at_Γ_eV": {"r²SCAN+rVV10": 2.53, "PBE0-D3(BJ)": 4.04}}, "products": {"distances_Å": {"M–X": 3.39, "M–Y": 1.74, "Y–H": 2.44, "X–H": 1.1}, "Bader_charges": {"M": 2.84, "X": -2.09, "Y": -1.65, "H": 0.03}, "Y's_neighbours_Å": "H 1.02, H 1.02, Si 1.74", "gap_at_Γ_eV": {"r²SCAN+rVV10": 3.0, "PBE0-D3(BJ)": 4.58}}, "atoms_about_M_at_the_top_Å": "Si(M) 0.00 0.00 0.00; H 0.40 -1.42 0.35; C 0.15 0.70 1.71; C 1.37 0.68 -1.09; N(Y) -0.85 -0.80 -1.51; H 2.18 -0.01 -0.85; H -0.18 -1.43 -1.95; C(X) -2.19 0.97 0.43; H 1.13 0.42 -2.14; H(H) -1.12 -0.08 -2.20; H -1.72 -1.31 -1.25; Si -1.51 1.42 2.11; Si -1.98 2.51 -0.67; Si -3.43 -0.31 0.55; N -1.84 1.96 -2.34; N -3.39 -1.60 -0.59; N -1.74 3.14 2.31; H -1.63 -3.25 -2.66; Si -3.38 1.22 -2.88; N -3.20 -0.52 -3.29; N -0.59 -0.88 -4.68; N -3.38 3.51 -0.59; Si -2.18 -1.59 -4.29; H -3.99 3.17 0.16", "rates": {"25 °C": {"log10_prefactor_per_s": 10.5, "log10_rate_once_there_per_s": -1.0, "log10_rate_at_1_bar_per_s": -2.0, "its_range_over_the_methods": [-6.7, -0.6], "free_energy_of_reaction_eV": -0.15}, "400 °C": {"log10_prefactor_per_s": 10.6, "log10_rate_once_there_per_s": 5.6, "log10_rate_at_1_bar_per_s": 1.5, "its_range_over_the_methods": [-0.6, 2.2], "free_energy_of_reaction_eV": 0.46}, "900 °C": {"log10_prefactor_per_s": 10.6, "log10_rate_once_there_per_s": 7.7, "log10_rate_at_1_bar_per_s": 2.9, "its_range_over_the_methods": [1.7, 3.2], "free_energy_of_reaction_eV": 1.23}}}}, {"cell": 3, "atoms_M_and_X": [3, 101], "chosen_for": "being typical", "outcome": "The path has 2 saddles. The barrier counts from another minimum of the molecule's, which lies 0.30 eV under the path's start. The molecule rests on another atom than M, and the barrier includes its move from there, where it may split more easily.", "over_the_free_gas_and_the_bare_film_eV": {"before the top": {"r²SCAN+rVV10": 1.75, "r²SCAN": 2.03, "rev-vdW-DF2": 1.8, "PBE0-D3(BJ)": 1.58}, "top": {"r²SCAN+rVV10": 2.52, "r²SCAN": 2.8, "rev-vdW-DF2": 2.61, "PBE0-D3(BJ)": 2.29}, "products": {"r²SCAN+rVV10": 0.43, "r²SCAN": 0.68, "rev-vdW-DF2": 0.76, "PBE0-D3(BJ)": 0.2}}, "barrier_eV": {"r²SCAN+rVV10": 0.76, "r²SCAN": 0.76, "rev-vdW-DF2": 0.81, "PBE0-D3(BJ)": 0.72}, "r²SCAN+rVV10": {"zero-point_energies_to_add_eV": {"before the top": 0.19, "top": 0.11, "products": 0.16}, "top's_imaginary_wavenumber_with_the_rest_of_the_film_held_per_cm": 145, "each_step's_start,_saddle_and_end_over_the_path's_start,_at_the_search's_settings,_eV": [[0.0, 0.46, -1.61], [-0.53, 0.06, -1.61]], "bare_film": {"M's_neighbours_Å": "N 1.72, N 1.77, C 1.88, C 1.90", "X's_neighbours_Å": "H 1.09, H 1.10, Si 1.90, Si 1.94", "angles_at_X_from_M_degrees": [107, 110, 112], "distances_Å": {"M–X": 1.9}, "Bader_charges": {"M": 2.89, "X": -1.38}, "gap_at_Γ_eV": {"r²SCAN+rVV10": 1.75, "PBE0-D3(BJ)": 3.19}}, "before the top": {"distances_Å": {"M–X": 1.97, "M–Y": 3.09, "Y–H": 1.01, "X–H": 1.72}, "Bader_charges": {"M": 2.82, "X": -1.37, "Y": -1.51, "H": 0.47}, "Y's_neighbours_Å": "H 1.01, H 1.02, H 1.03, Si 1.87", "other_bonds_changed": {"made": {"Si–N(Y)": 1}}, "gap_at_Γ_eV": {"r²SCAN+rVV10": 1.55, "PBE0-D3(BJ)": 2.97}}, "top": {"distances_Å": {"M–X": 2.69, "M–Y": 1.81, "Y–H": 1.04, "X–H": 2.53}, "Bader_charges": {"M": 2.98, "X": -1.15, "Y": -1.56, "H": 0.48}, "gap_at_Γ_eV": {"r²SCAN+rVV10": 1.33, "PBE0-D3(BJ)": 2.78}}, "products": {"distances_Å": {"M–X": 3.41, "M–Y": 1.69, "Y–H": 2.04, "X–H": 1.07}, "Bader_charges": {"M": 3.04, "X": -0.7, "Y": -1.68, "H": 0.01}, "Y's_neighbours_Å": "H 1.01, H 1.01, Si 1.69", "gap_at_Γ_eV": {"r²SCAN+rVV10": 1.83, "PBE0-D3(BJ)": 3.34}}, "atoms_about_M_at_the_top_Å": "Si(M) 0.00 0.00 0.00; N 1.54 -0.48 0.53; N -1.05 -1.12 0.83; N(Y) -0.55 0.71 -1.57; C 0.40 1.66 0.85; H -2.07 0.78 0.08; H(H) 0.33 1.11 -1.95; H -0.80 -0.08 -2.16; H -1.32 1.40 -1.58; Si 2.04 0.97 1.22; C(X) 0.63 -1.39 -2.21; Si -0.48 -2.80 0.49; H 0.07 -1.10 -3.12; N 1.16 -3.12 -0.14; Si 2.25 -0.60 -2.46; H 1.04 -3.13 -1.15; H 0.79 -2.44 -2.47; N 1.98 1.17 -2.77; N -0.37 3.78 -1.17; N -2.87 2.13 -1.81; H -1.02 -0.12 -4.16; Si 0.89 1.75 -4.17; N 3.01 -1.12 -3.95", "rates": {"25 °C": {"log10_prefactor_per_s": 14.1, "log10_rate_once_there_per_s": 1.2, "log10_rate_at_1_bar_per_s": -39.6, "its_range_over_the_methods": [-44.4, -35.9], "free_energy_of_reaction_eV": 1.06}, "400 °C": {"log10_prefactor_per_s": 13.6, "log10_rate_once_there_per_s": 7.9, "log10_rate_at_1_bar_per_s": -15.2, "its_range_over_the_methods": [-17.3, -13.6], "free_energy_of_reaction_eV": 1.71}, "900 °C": {"log10_prefactor_per_s": 13.4, "log10_rate_once_there_per_s": 10.1, "log10_rate_at_1_bar_per_s": -6.8, "its_range_over_the_methods": [-8.0, -5.8], "free_energy_of_reaction_eV": 2.54}}}, "doubts": ["Some of these results are doubtful; see the notes after them."], "notes_on_the_results": {"doubts": ["The path's stretches weren't all joined by saddles' own descents, so it may have a further hump."]}}, {"cell": 3, "atoms_M_and_X": [12, 97], "chosen_for": "being typical", "outcome": "The path has one saddle. The barrier counts from another minimum of the molecule's, which lies 0.11 eV under the path's start. That minimum was found close by in another search, which may not be among these runs.", "over_the_free_gas_and_the_bare_film_eV": {"before the top": {"r²SCAN+rVV10": -0.73, "r²SCAN": -0.47, "rev-vdW-DF2": -0.7, "PBE0-D3(BJ)": -0.7}, "top": {"r²SCAN+rVV10": 1.05, "r²SCAN": 1.31, "rev-vdW-DF2": 1.18, "PBE0-D3(BJ)": 0.97}, "products": {"r²SCAN+rVV10": 0.05, "r²SCAN": 0.28, "rev-vdW-DF2": 0.28, "PBE0-D3(BJ)": -0.14}}, "barrier_eV": {"r²SCAN+rVV10": 1.78, "r²SCAN": 1.78, "rev-vdW-DF2": 1.89, "PBE0-D3(BJ)": 1.67}, "r²SCAN+rVV10": {"zero-point_energies_to_add_eV": {"before the top": 0.05, "top": -0.04, "products": 0.12}, "top's_imaginary_wavenumber_with_the_rest_of_the_film_held_per_cm": 1322, "bare_film": {"M's_neighbours_Å": "N 1.67, N 1.77, C 1.88, C 1.96", "X's_neighbours_Å": "H 1.10, Si 1.88, Si 1.90, Si 2.08", "angles_at_X_from_M_degrees": [109, 114, 116], "distances_Å": {"M–X": 1.88}, "Bader_charges": {"M": 2.86, "X": -1.9}, "gap_at_Γ_eV": {"r²SCAN+rVV10": 1.75, "PBE0-D3(BJ)": 3.19}}, "before the top": {"distances_Å": {"M–X": 1.88, "M–Y": 4.26, "Y–H": 1.02, "X–H": 3.73}, "Bader_charges": {"M": 2.85, "X": -1.9, "Y": -1.21, "H": 0.4}, "Y's_neighbours_Å": "H 1.02, H 1.02, H 1.02", "gap_at_Γ_eV": {"r²SCAN+rVV10": 1.81, "PBE0-D3(BJ)": 3.25}}, "top": {"distances_Å": {"M–X": 2.27, "M–Y": 1.85, "Y–H": 1.32, "X–H": 1.36}, "Bader_charges": {"M": 3.0, "X": -1.77, "Y": -1.52, "H": 0.38}, "gap_at_Γ_eV": {"r²SCAN+rVV10": 1.75, "PBE0-D3(BJ)": 3.19}}, "products": {"distances_Å": {"M–X": 2.79, "M–Y": 1.73, "Y–H": 1.97, "X–H": 1.08}, "Bader_charges": {"M": 3.02, "X": -1.41, "Y": -1.6, "H": 0.03}, "Y's_neighbours_Å": "H 1.01, H 1.02, Si 1.73", "gap_at_Γ_eV": {"r²SCAN+rVV10": 1.75, "PBE0-D3(BJ)": 3.19}}, "atoms_about_M_at_the_top_Å": "Si(M) 0.00 0.00 0.00; N -0.85 1.34 0.65; N -1.45 -0.94 -0.42; N(Y) 1.35 -1.26 0.07; H(H) 1.03 -0.86 1.29; C 0.92 1.10 -1.31; C(X) 0.09 -0.51 2.21; H -1.55 -1.22 -1.39; H 1.11 -2.25 0.07; H 2.23 -1.09 -0.41; H 1.59 0.48 -1.92; H 2.09 0.86 1.17; H 0.54 -1.65 -2.06; Si -2.36 1.83 -0.07; H 0.87 -1.09 2.76; Si -1.19 -1.78 2.67; Si 0.15 1.11 3.32; H 2.27 0.27 2.86; H 0.84 -3.84 0.32; C 1.94 0.78 3.76; N -0.46 -3.27 3.21; N -1.82 -1.25 4.12", "rates": {"25 °C": {"log10_prefactor_per_s": 12.6, "log10_rate_once_there_per_s": -17.5, "log10_rate_at_1_bar_per_s": -17.5, "its_range_over_the_methods": [-19.4, -15.7], "free_energy_of_reaction_eV": 0.63}, "400 °C": {"log10_prefactor_per_s": 11.3, "log10_rate_once_there_per_s": -2.0, "log10_rate_at_1_bar_per_s": -2.8, "its_range_over_the_methods": [-4.7, -2.2], "free_energy_of_reaction_eV": 1.26}, "900 °C": {"log10_prefactor_per_s": 11.0, "log10_rate_once_there_per_s": 3.3, "log10_rate_at_1_bar_per_s": 0.7, "its_range_over_the_methods": [-0.4, 1.0], "free_energy_of_reaction_eV": 2.05}}}}, {"cell": 3, "atoms_M_and_X": [26, 81], "chosen_for": "being typical", "outcome": "The path has one saddle. The barrier counts from another minimum of the molecule's, which lies 0.98 eV under the path's start.", "over_the_free_gas_and_the_bare_film_eV": {"before the top": {"r²SCAN+rVV10": -0.53, "r²SCAN": -0.26, "rev-vdW-DF2": -0.47, "PBE0-D3(BJ)": -0.54}, "top": {"r²SCAN+rVV10": 2.32, "r²SCAN": 2.59, "rev-vdW-DF2": 2.42, "PBE0-D3(BJ)": 2.21}, "products": {"r²SCAN+rVV10": 0.82, "r²SCAN": 1.11, "rev-vdW-DF2": 0.89, "PBE0-D3(BJ)": 0.72}}, "barrier_eV": {"r²SCAN+rVV10": 2.84, "r²SCAN": 2.85, "rev-vdW-DF2": 2.89, "PBE0-D3(BJ)": 2.75}, "r²SCAN+rVV10": {"zero-point_energies_to_add_eV": {"before the top": 0.07, "top": 0.0, "products": 0.17}, "top's_imaginary_wavenumber_with_the_rest_of_the_film_held_per_cm": 579, "bare_film": {"M's_neighbours_Å": "N 1.81, C 1.91, N 1.94, C 1.94", "X's_neighbours_Å": "Si 1.89, Si 1.90, Si 1.91, Si 1.95", "angles_at_X_from_M_degrees": [98, 118, 137], "distances_Å": {"M–X": 1.91}, "Bader_charges": {"M": 2.79, "X": -2.7}, "gap_at_Γ_eV": {"r²SCAN+rVV10": 1.75, "PBE0-D3(BJ)": 3.19}}, "before the top": {"distances_Å": {"M–X": 1.91, "M–Y": 4.88, "Y–H": 1.02, "X–H": 5.47}, "Bader_charges": {"M": 2.79, "X": -2.7, "Y": -1.21, "H": 0.41}, "Y's_neighbours_Å": "H 1.02, H 1.02, H 1.02", "gap_at_Γ_eV": {"r²SCAN+rVV10": 1.76, "PBE0-D3(BJ)": 3.2}}, "top": {"distances_Å": {"M–X": 2.47, "M–Y": 1.84, "Y–H": 1.45, "X–H": 1.16}, "Bader_charges": {"M": 2.84, "X": -2.43, "Y": -1.52, "H": 0.3}, "gap_at_Γ_eV": {"r²SCAN+rVV10": 1.64, "PBE0-D3(BJ)": 3.05}}, "products": {"distances_Å": {"M–X": 2.98, "M–Y": 1.84, "Y–H": 2.32, "X–H": 1.09}, "Bader_charges": {"M": 2.87, "X": -2.1, "Y": -1.63, "H": -0.02}, "Y's_neighbours_Å": "H 1.02, H 1.02, Si 1.84, Si 1.99", "other_bonds_changed": {"made": {"Si–N(Y)": 1, "Si(M)–N": 1}}, "gap_at_Γ_eV": {"r²SCAN+rVV10": 1.91, "PBE0-D3(BJ)": 3.38}}, "atoms_about_M_at_the_top_Å": "Si(M) 0.00 0.00 0.00; N(Y) 0.39 -0.12 1.80; N -1.33 -1.33 0.18; N -0.40 0.51 -1.79; H(H) 0.03 1.25 1.48; C 1.81 0.61 -0.43; H 1.36 -0.05 2.04; C(X) -0.59 2.14 1.09; H -0.11 -0.78 2.38; Si 1.17 1.19 -2.07; N 1.65 -2.08 0.60; Si 2.42 -1.14 -0.62; Si -2.73 -0.52 0.81; H -2.66 0.37 -1.22; Si -2.13 2.41 0.09; N -2.39 0.04 2.41; Si -1.83 1.65 2.47; Si 2.32 -2.20 2.30; Si 0.34 3.56 1.84; H 1.94 1.95 2.97; H 1.52 -1.62 3.40; C 2.20 2.76 2.26; H -0.14 1.37 4.12; C -3.12 2.79 1.70; C -1.16 1.77 4.15; N -1.02 4.31 2.82", "rates": {"25 °C": {"log10_prefactor_per_s": 12.7, "log10_rate_once_there_per_s": -35.4, "log10_rate_at_1_bar_per_s": -35.4, "its_range_over_the_methods": [-38.9, -33.8], "free_energy_of_reaction_eV": 1.46}, "400 °C": {"log10_prefactor_per_s": 11.8, "log10_rate_once_there_per_s": -9.5, "log10_rate_at_1_bar_per_s": -12.6, "its_range_over_the_methods": [-14.7, -11.8], "free_energy_of_reaction_eV": 2.15}, "900 °C": {"log10_prefactor_per_s": 11.5, "log10_rate_once_there_per_s": -0.7, "log10_rate_at_1_bar_per_s": -5.1, "its_range_over_the_methods": [-6.2, -4.6], "free_energy_of_reaction_eV": 3.03}}}}, {"cell": 3, "atoms_M_and_X": [33, 100], "chosen_for": "low products", "outcome": "The path has one saddle. The barrier counts from another minimum of the molecule's, which lies 1.16 eV under the path's start.", "over_the_free_gas_and_the_bare_film_eV": {"before the top": {"r²SCAN+rVV10": -0.62, "r²SCAN": -0.36, "rev-vdW-DF2": -0.6, "PBE0-D3(BJ)": -0.6}, "top": {"r²SCAN+rVV10": 1.27, "r²SCAN": 1.58, "rev-vdW-DF2": 1.29, "PBE0-D3(BJ)": 1.16}, "products": {"r²SCAN+rVV10": -1.09, "r²SCAN": -0.8, "rev-vdW-DF2": -0.93, "PBE0-D3(BJ)": -1.18}}, "barrier_eV": {"r²SCAN+rVV10": 1.89, "r²SCAN": 1.94, "rev-vdW-DF2": 1.89, "PBE0-D3(BJ)": 1.76}, "r²SCAN+rVV10": {"zero-point_energies_to_add_eV": {"before the top": 0.04, "top": 0.08, "products": 0.16}, "top's_imaginary_wavenumber_with_the_rest_of_the_film_held_per_cm": 202, "bare_film": {"M's_neighbours_Å": "N 1.65, N 1.71, C 1.85, C 1.91", "X's_neighbours_Å": "H 1.09, Si 1.83, Si 1.91, Si 1.93", "angles_at_X_from_M_degrees": [84, 114, 122], "distances_Å": {"M–X": 1.91}, "Bader_charges": {"M": 2.94, "X": -2.09}, "gap_at_Γ_eV": {"r²SCAN+rVV10": 1.75, "PBE0-D3(BJ)": 3.19}}, "before the top": {"distances_Å": {"M–X": 1.9, "M–Y": 5.51, "Y–H": 1.02, "X–H": 3.77}, "Bader_charges": {"M": 2.94, "X": -2.1, "Y": -1.22, "H": 0.42}, "Y's_neighbours_Å": "H 1.02, H 1.02, H 1.02", "gap_at_Γ_eV": {"r²SCAN+rVV10": 1.75, "PBE0-D3(BJ)": 3.18}}, "top": {"distances_Å": {"M–X": 2.59, "M–Y": 1.92, "Y–H": 1.02, "X–H": 1.99}, "Bader_charges": {"M": 2.98, "X": -1.97, "Y": -1.54, "H": 0.49}, "gap_at_Γ_eV": {"r²SCAN+rVV10": 1.32, "PBE0-D3(BJ)": 2.77}}, "products": {"distances_Å": {"M–X": 3.22, "M–Y": 1.78, "Y–H": 2.37, "X–H": 1.09}, "Bader_charges": {"M": 3.06, "X": -1.29, "Y": -1.7, "H": -0.09}, "Y's_neighbours_Å": "H 1.03, H 1.03, Si 1.78", "gap_at_Γ_eV": {"r²SCAN+rVV10": 1.92, "PBE0-D3(BJ)": 3.33}}, "atoms_about_M_at_the_top_Å": "Si(M) 0.00 0.00 0.00; N 1.66 -0.07 0.24; N -0.60 -0.80 1.38; C -0.44 1.81 0.23; N(Y) -1.38 -0.56 -1.21; H(H) -0.89 -1.04 -1.97; H -1.95 0.22 -1.58; C(X) 1.09 -1.00 -2.13; H -2.13 -1.24 -0.95; Si 2.50 -0.69 -1.09; Si -2.32 1.59 0.56; Si 2.43 0.47 1.64; Si -0.70 -2.52 1.44; Si -0.95 2.44 -1.46; N -2.59 1.87 -1.23; Si 0.71 0.23 -3.38; H 1.18 -1.94 -2.68; N -3.46 -0.04 0.89; N 3.17 -2.14 -0.34; Si -0.77 -3.91 -1.36; N -1.16 -3.04 -2.81; H -0.38 -2.68 -3.36; N -3.69 -2.06 -1.05; H -0.30 -0.22 -4.39; N 2.25 0.32 -4.25", "rates": {"25 °C": {"log10_prefactor_per_s": 10.1, "log10_rate_once_there_per_s": -21.9, "log10_rate_at_1_bar_per_s": -21.9, "its_range_over_the_methods": [-23.3, -19.6], "free_energy_of_reaction_eV": -0.46}, "400 °C": {"log10_prefactor_per_s": 9.9, "log10_rate_once_there_per_s": -4.3, "log10_rate_at_1_bar_per_s": -5.6, "its_range_over_the_methods": [-7.9, -4.8], "free_energy_of_reaction_eV": 0.22}, "900 °C": {"log10_prefactor_per_s": 9.7, "log10_rate_once_there_per_s": 1.6, "log10_rate_at_1_bar_per_s": -1.2, "its_range_over_the_methods": [-2.5, -0.7], "free_energy_of_reaction_eV": 1.1}}}}], "run_times": ["r²SCAN+rVV10 relaxation of the film alone, in VASP, 3 runs (132 atoms): 229 to 285 s each on 16 vCPUs (AMD EPYC).", "a search for the reaction's paths with the learned potential PET-MAD and D3(BJ), 3 runs (136 atoms): 7,629 to 9,854 s each on 8 vCPUs (AMD EPYC).", "r²SCAN+rVV10 search for the saddle and its two sides, in VASP, with the learned potential PET-MAD choosing the steps, 6 runs (136 atoms): 1,297 to 3,098 s each on 16 vCPUs (AMD EPYC, Intel Xeon).", "r²SCAN+rVV10 relaxation of the products, in VASP, with the learned potential PET-MAD choosing the steps, 6 runs (136 atoms): 200 to 384 s each on 16 vCPUs (AMD EPYC, Intel Xeon).", "r²SCAN+rVV10 relaxation of the film once the gas is taken out, in VASP, with the learned potential PET-MAD choosing the steps, 6 runs (132 atoms): 258 to 434 s each on 16 vCPUs (AMD EPYC).", "a search for the molecule's other poses with the learned potential PET-MAD and D3(BJ), 6 runs (136 atoms): 114 to 190 s each on 4 vCPUs (AMD EPYC, Intel Xeon).", "single points in r²SCAN+rVV10, then rev-vdW-DF2, then r²SCAN, then PBE0-D3(BJ), in VASP, 22 runs (4 to 136 atoms): 165 to 1,594 s each on 16 vCPUs (AMD EPYC, Intel Xeon).", "r²SCAN+rVV10 vibrations of the reacting atoms, by finite differences, in VASP, 24 runs (132 to 136 atoms): 607 to 3,050 s each on 16 vCPUs (AMD EPYC, Intel Xeon).", "r²SCAN+rVV10 single points with no spin, opposed spins and as a triplet, in VASP, 12 runs (136 atoms): 376 to 1,312 s each on 16 vCPUs (AMD EPYC, Intel Xeon).", "r²SCAN+rVV10 relaxation of the intact molecule, in VASP, with the learned potential PET-MAD choosing the steps (136 atoms): 351 s on 16 vCPUs (AMD EPYC).", "r²SCAN+rVV10 relaxation and vibrations of the free gas, in VASP (4 atoms): 650 s on 16 vCPUs (Intel Xeon)."]}